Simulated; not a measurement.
{"formula": "Ni9Ga2Sb", "space_group": "P4/mmm", "property": "altermagnetism and spin splitting", "method": {"name": "r²SCAN", "program": "dft", "known_error": "Its classing of a given order agreed with a second analysis for all 137 antiferromagnets in our tests, so it is as sure as the calculated order and structure."}, "notes": ["These values belong to the calculated collinear order, which may well not be the real one, and another order would have others.", "The values leave out spin–orbit coupling."], "caution": "The crystal's structure or ground state is in some doubt; see the notes after the results.", "structure": {"cell": {"a": 3.599, "c": 10.712}, "sites": [["Ni", "1a", 0, 0, 0], ["Ni", "2e", 0, 0.5, 0.5], ["Ni", "2g", 0, 0, 0.3375], ["Ni", "4i", 0, 0.5, 0.1764], ["Ga", "2h", 0.5, 0.5, 0.3395], ["Sb", "1c", 0.5, 0.5, 0]], "relaxed_in": "r²SCAN", "starting_structure": "a calculated one from the Alexandria database"}, "values": {"is_altermagnet": false, "largest_spin_moment_within_a_sphere_μB": 0.36}, "ground_state": {"method": "r²SCAN", "program": "dft", "energy_above_hull_meV_per_atom": 4, "magnetic_order": "antiferromagnetic", "kind_of_order_is_decided_in_this_method": false}, "notes_on_the_results": {"notes": ["In the calculated order, spins are parallel out to 3.60 Å, and opposed in all of the Ni4–Ni4 pairs at 3.78 Å and in none of the Ni2–Ni4 pairs at 4.30 Å. An element's sites are numbered as they come in the structure. The real crystal's pattern can be another.", "It isn't an altermagnet, since a translation takes one spin's atoms to the other's, which makes the two spins' bands the same at every k-point. None of the orders that were searched is one.", "The remaining notes are on the crystal's structure and ground state.", "The magnetic order is undecided, since the lowest states are too close to rank with confidence. DFT often gives a metal weak moments that the real one lacks, so this one's may not be real."]}}